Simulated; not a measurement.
{"formula": "KF", "space_group": "Fm-3m", "property": "Seebeck coefficient against doping and temperature", "of": {"carriers": "electrons"}, "method": {"name": "Boltzmann equation at a constant relaxation time, on HSE06's bands with spin–orbit coupling, as our own script fitted them to its levels and r²SCAN's", "program": "Our DFT code and BoltzTraP2 26.3.1", "known_error": "In our only tests with gaps over 1 eV in r²SCAN, on three oxides and TiCoSb, whose gaps reach 2.2 eV, it fell short of all 14 measured coefficients, typically by a third."}, "notes": ["BoltzTraP2 interpolated the bands from 98 k-points that symmetry leaves distinct, and misses further points near the edges by about 1 meV.", "Each mass is that of one parabolic band with as many electrons and the same conductivity or Seebeck coefficient.", "While one sign of carrier conducts, the coefficient depends on how the relaxation time changes with energy, and not on its length. The second set of values has scattering in proportion to the density of states, which in doped crystals missed measurements by more, nearly always falling short, and sometimes had the wrong sign.", "The highest power factor is sought among the dopings of 10¹⁷ to 10²¹ per cm³ that give the coefficient the carriers' own sign, and leave the Fermi level within 0.5 eV of the gap.", "Doping only moves the Fermi level in the static crystal's bands, which is crude at 10²¹ per cm³. Phonon drag and polarons are left out, and whether the crystal can be so doped or so heated isn't calculated.", "The remaining notes are on the crystal's structure and ground state.", "The gap of a halide in r²SCAN is typically 25 to 35% too narrow, by our tests."], "caution": "Some of these results are doubtful; see the notes after them.", "values": {"net_doping_per_cm3": [1e+18, 1e+19, 1e+20, 1e+21], "seebeck_coefficient_microvolt_per_K": {"300 K": [-416, -224, -74, null], "600 K": [-505, -309, -132, null], "900 K": [-558, -361, -175, null]}, "seebeck_coefficient_with_scattering_by_density_of_states_microvolt_per_K": {"300 K": [-368, -182, -50, null], "600 K": [-458, -264, -97, null], "900 K": [-511, -314, -134, null]}, "conductivity_over_relaxation_time_1e18_per_ohm_m_s": {"300 K": [0.051, 0.51, 5.0, null], "600 K": [0.051, 0.5, 5.0, null], "900 K": [0.05, 0.5, 4.9, null]}, "fermi_level_above_the_conduction_band_bottom_eV": {"300 K": [-0.06, 0.01, 0.14, null], "600 K": [-0.17, -0.05, 0.12, null], "900 K": [-0.31, -0.12, 0.1, null]}, "conductivity_mass_in_electron_masses": {"300 K": [0.55, 0.55, 0.56, null], "600 K": [0.56, 0.56, 0.57, null], "900 K": [0.57, 0.57, 0.57, null]}, "seebeck_mass_in_electron_masses": {"300 K": [0.55, 0.55, 0.55, null], "600 K": [0.55, 0.55, 0.55, null], "900 K": [0.55, 0.55, 0.55, null]}, "highest_power_factor_over_relaxation_time_1e10_W_per_m_K2_s": {"300 K": 3.1, "600 K": 8.6, "900 K": 16}, "doping_at_that_power_factor_per_cm3": {"300 K": 4e+19, "600 K": 1e+20, "900 K": 2e+20}, "seebeck_coefficient_at_that_power_factor_microvolt_per_K": {"300 K": -131, "600 K": -132, "900 K": -132}, "gap_of_these_bands_eV": 8.24}, "structure": {"cell": {"a": 5.318}, "sites": [["K", "4a", 0, 0, 0], ["F", "4b", 0.5, 0.5, 0.5]], "relaxed_in": "r²SCAN", "starting_structure": "a measured one from the Crystallography Open Database"}, "ground_state": {"method": "r²SCAN", "program": "our DFT code", "energy_above_hull_meV_per_atom": 0, "magnetic_order": "none"}, "notes_on_the_results": {"notes": ["The bands are r²SCAN's, corrected by a fit to HSE06's own levels at 58 k-points. Near the edges the fit misses a point that is left out of it by about 1 meV, on average.", "The bands have a gap of 8.24 eV, against a gap of 6.89 eV in r²SCAN with spin–orbit coupling.", "Within 0.3 eV of their bottom, the conduction bands have minima at Γ (one valley).", "A null Seebeck coefficient at one doping is where the Fermi level would lie over 0.5 eV beyond the gap, which wasn't calculated.", "The remaining notes are on the crystal's structure and ground state.", "Only estimates put some other structures of this formula higher, so one may still be lower. They rest partly on a stored DFT result in ABINIT's r²SCAN, shifted by a fit to the scale of our DFT code's r²SCAN, and partly on a structure that a learned potential relaxed, and DFT didn't."]}, "run_times": {"this_property": ["Our DFT code, r²SCAN+SOC single point with band energies, 4 runs (2 atoms, 6×6×6 k-mesh): from 4 s (bands at 10 k-points) to 6 s (bands at 8 k-points) on 4 vCPUs, summing to 21 s.", "Gaussian-process model of a hybrid's correction to the bands, 3 runs: 1 s each on 4 vCPUs (AMD EPYC), summing to 3 s.", "Our DFT code, HSE06+SOC single point with band energies, 2 runs (2 atoms, 5×5×5 k-mesh, light settings): 9 s (bands at 28 k-points) and 14 s (bands at 20 k-points) on 16 vCPUs.", "BoltzTraP2, band interpolation and Boltzmann transport (2 atoms, 4 bands, 98 irreducible k-points): 10 s on 4 vCPUs (AMD EPYC).", "BoltzTraP2, band interpolation and search for valleys (2 atoms, 4 bands, 98 irreducible k-points): 4 s on 4 vCPUs (AMD EPYC).", "Together these used 8.7 vCPU-minutes."]}}